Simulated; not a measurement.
{"formula": "Ba3Ge2B6O16", "space_group": "P-1", "property": "electric field gradients and quadrupole couplings", "method": {"name": "r²SCAN", "program": "dft", "known_error": "In our tests on 74 crystals, 83 quadrupole couplings of various elements lay typically 10% from the measured ones, and within 25% four times in five, though small ones can be far off."}, "notes": ["The gradients are for atoms at rest. Vzz is the tensor's principal value of largest size. A coupling is the size of eQVzz/h, for the isotope's tabulated quadrupole moment Q (Stone, IAEA, INDC(NDS)-0833, 2021). A site's number counts its element's sites in the structure's order.", "The remaining notes are on the crystal's structure and ground state.", "The gap in r²SCAN is typically 20 to 30% too narrow, by our tests."], "caution": "Some of these results are doubtful; see the notes after them.", "structure": {"cell": {"a": 5.106, "b": 7.651, "c": 8.637, "alpha": 77.39, "beta": 77.34, "gamma": 88.25}, "sites": [["Ba", "1a", 0, 0, 0], ["Ba", "2i", 0.1184, 0.5788, 0.7408], ["Ge", "2i", 0.2714, 0.1697, 0.558], ["B", "2i", 0.3086, 0.756, 0.2949], ["B", "2i", 0.4605, 0.3044, 0.9729], ["B", "2i", 0.4701, 0.0918, 0.2463], ["O", "2i", 0.0169, 0.7177, 0.3713], ["O", "2i", 0.1945, 0.3222, 0.9956], ["O", "2i", 0.2676, 0.1766, 0.3556], ["O", "2i", 0.29, 0.9556, 0.6784], ["O", "2i", 0.3662, 0.9393, 0.2035], ["O", "2i", 0.3707, 0.6334, 0.1806], ["O", "2i", 0.4128, 0.775, 0.9028], ["O", "2i", 0.4591, 0.7033, 0.4265]], "relaxed_in": "r²SCAN", "starting_structure": "a measured one from the Crystallography Open Database"}, "values": {"sites": {"Ba1": {"Vzz_1e21_V_per_m2": 16.2, "asymmetry": 0.69, "isotope": "137Ba", "quadrupole_coupling_size_MHz": 92.4, "highest_NQR_line_MHz": 49.8}, "Ba2": {"Vzz_1e21_V_per_m2": 6.51, "asymmetry": 0.49, "isotope": "137Ba", "quadrupole_coupling_size_MHz": 37.1, "highest_NQR_line_MHz": 19.3}, "Ge": {"Vzz_1e21_V_per_m2": -3.44, "asymmetry": 0.49, "isotope": "73Ge", "quadrupole_coupling_size_MHz": 16.3, "highest_NQR_line_MHz": 2.66}, "B1": {"Vzz_1e21_V_per_m2": 0.27, "asymmetry": 0.91, "Vzz_axis": "towards a neighbouring O", "isotope": "11B", "quadrupole_coupling_size_MHz": 0.266, "highest_NQR_line_MHz": 0.15}, "B2": {"Vzz_1e21_V_per_m2": 2.78, "asymmetry": 0.33, "Vzz_axis": "at 88° to its shortest bond (to O)", "isotope": "11B", "quadrupole_coupling_size_MHz": 2.73, "highest_NQR_line_MHz": 1.39}, "B3": {"Vzz_1e21_V_per_m2": 0.41, "asymmetry": 0.98, "isotope": "11B", "quadrupole_coupling_size_MHz": 0.403, "highest_NQR_line_MHz": 0.232}, "O1": {"Vzz_1e21_V_per_m2": 11.4, "asymmetry": 0.32, "isotope": "17O", "quadrupole_coupling_size_MHz": 7.03, "highest_NQR_line_MHz": 2.07}, "O2": {"Vzz_1e21_V_per_m2": -6.36, "asymmetry": 0.23, "isotope": "17O", "quadrupole_coupling_size_MHz": 3.94, "highest_NQR_line_MHz": 1.17}, "O3": {"Vzz_1e21_V_per_m2": 10.8, "asymmetry": 0.51, "isotope": "17O", "quadrupole_coupling_size_MHz": 6.69, "highest_NQR_line_MHz": 1.92}, "O4": {"Vzz_1e21_V_per_m2": 9.97, "asymmetry": 0.52, "isotope": "17O", "quadrupole_coupling_size_MHz": 6.17, "highest_NQR_line_MHz": 1.77}, "O5": {"Vzz_1e21_V_per_m2": 10.0, "asymmetry": 0.39, "isotope": "17O", "quadrupole_coupling_size_MHz": 6.22, "highest_NQR_line_MHz": 1.81}, "O6": {"Vzz_1e21_V_per_m2": 9.48, "asymmetry": 0.94, "isotope": "17O", "quadrupole_coupling_size_MHz": 5.87, "highest_NQR_line_MHz": 1.57}, "O7": {"Vzz_1e21_V_per_m2": 8.88, "asymmetry": 0.41, "isotope": "17O", "quadrupole_coupling_size_MHz": 5.5, "highest_NQR_line_MHz": 1.6}, "O8": {"Vzz_1e21_V_per_m2": 10.6, "asymmetry": 0.53, "isotope": "17O", "quadrupole_coupling_size_MHz": 6.55, "highest_NQR_line_MHz": 1.87}}}, "ground_state": {"method": "r²SCAN", "program": "dft", "energy_above_hull_meV_per_atom": 0, "magnetic_order": "none"}, "notes_on_the_results": {"notes": ["By Löwdin's projections, B1's p orbital along the axis of Vzz holds 0.58 electrons, and the two across it 0.59 each on average; B2's p orbital along the axis of Vzz holds 0.50 electrons, and the two across it 0.64 each on average; B3's p orbital along the axis of Vzz holds 0.57 electrons, and the two across it 0.60 each on average. These counts move charge from anions to cations, so they compare only between sites with like neighbours, and to about 0.03 electron. So small an imbalance says little about the gradient.", "Where the asymmetry is near 1, Vzz's sign and axis say little."]}, "run_times": {"this_property": ["r²SCAN single point with electric field gradients (27 atoms, 128 k-points): 12 s on 16 vCPUs (AMD EPYC).", "r²SCAN single point (27 atoms, 128 k-points): 24 s on 16 vCPUs (Intel Xeon).", "Together these used 9.6 vCPU-minutes."]}}